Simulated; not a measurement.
{"formula": "Hf2ZrNi4P4", "space_group": "Pm", "property": "optical response and colour of a metal", "method": {"name": "r²SCAN", "program": "dft", "known_error": "In our tests on 21 metals, its reflectance near 633 nm missed the measured one by 4 percentage points in the median, but by 19 to 28 in copper, TiN and AuAl₂, and in an earlier test by 38 in VN."}, "notes": ["The spectrum is that of independent particles, without local fields or spin–orbit coupling. The free electrons' damping isn't calculated, but taken as 0.1 eV. The transitions between bands are smeared by 0.1 eV, and their lifetimes, which would smooth peaks and dips, are left out.", "A reflectance is a flat surface's at normal incidence, and the colour is that of its mirror reflection in daylight. They and ε are means over polarisations. The film is free-standing and has that mean ε, and the sunlight is AM1.5G. The sphere is far smaller than the wavelength, and a value for a range is a mean over photon energy."], "caution": "Some of these results are doubtful; see the notes after them.", "structure": {"cell": {"a": 6.226, "b": 3.678, "c": 6.974, "beta": 91.1}, "sites": [["Hf", "1a", 0, 0, 0], ["Hf", "1a", 0.4933, 0, 0.8474], ["Zr", "1b", 0.537, 0.5, 0.4762], ["Ni", "1a", 0.3847, 0, 0.2236], ["Ni", "1a", 0.8796, 0, 0.6065], ["Ni", "1b", 0.1599, 0.5, 0.7194], ["Ni", "1b", 0.6641, 0.5, 0.1042], ["P", "1a", 0.2393, 0, 0.5355], ["P", "1a", 0.7675, 0, 0.2903], ["P", "1b", 0.2881, 0.5, 0.053], ["P", "1b", 0.7927, 0.5, 0.7884]], "relaxed_in": "r²SCAN", "starting_structure": "a calculated one from the Open Quantum Materials Database"}, "values": {"unscreened_plasma_energy_of_free_electrons_eV": null, "polarisation_of_plasmon_and_onset": "none, as they are those of the mean ε", "lowest_plasmon_eV": null, "interband_onset_eV": null, "reflectance_percent": {"450 nm": 47, "550 nm": 50, "633 nm": 50, "650 nm": 51}, "permittivity_at_633_nm": {"ε1": 6.5, "ε2": 20}, "interband_ε2": {"0.5 eV": 25, "0.75 eV": 29, "1 eV": 33, "1.25 eV": 25, "1.5 eV": 23, "2 eV": 19, "3 eV": 13, "5 eV": 9.8}, "colour_CIELAB": {"L*": 75, "a*": -1, "b*": 3, "C*": 3}, "sunlight_absorbed_by_an_opaque_piece_percent": 49, "daylight_through_a_10_nm_film_percent": 23, "width_of_hyperbolic_range_eV": 0.0, "absorption_of_a_small_sphere_in_water_um2_per_um3": {"400 to 700 nm": 13, "700 to 1350 nm": 4.0}, "mean_interband_ε2_from_800_to_2500_nm": 28}, "ground_state": {"method": "r²SCAN", "program": "dft", "energy_above_hull_meV_per_atom": 82, "magnetic_order": "none"}, "notes_on_the_results": {"notes": ["In this method it is a semimetal, whose few free carriers depend on how the Fermi level is smeared. Their plasma energy comes out about 1.2 eV (1.4 at 44° from a, 1.2 along b and 1.0 at 45° from c), which is too rough to count as a value, and the plasmon gets none either.", "Up to 8 eV, the mean ε₂ of the transitions between bands has a local peak of 32 at 1.0 eV. It is already over 1 at 0.3 eV, the lowest energy that is looked at, so no onset is given.", "At 633 nm, depending on the polarisation, the reflectance runs from 49 to 51%, a contrast of 2 points.", "The absorption of a small sphere of it in water has no strong, clear peak between 0.5 and 5 eV, but rises to 39 μm² per μm³ by 5 eV. The sphere's plasmon needs ε₁ near −3.5 and a small ε₂.", "From 6.03 eV to 7.52 eV, ε₁ is negative for one polarisation and positive for another. But to count as hyperbolic it has to be larger in size than ε₂ in both, and no such range is 0.05 eV wide. Within that stretch it comes nearest at 6.48 eV, where ε is −0.82 + 8.0i at 13° from c and 0.78 + 7.4i at 14° from a."]}, "run_times": {"this_property": ["r²SCAN single point with independent-particle optics (11 atoms, 378 k-points, 164 bands, k·p interpolation between the k-points): 90 s on 16 vCPUs (AMD EPYC)."]}}